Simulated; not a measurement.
{"formula": "Sr4Pd2Al3", "space_group": "C2/m", "property": "relaxed structure and formation energy", "method": {"name": "r²SCAN", "program": "dft", "known_error": "On alloys and other crystals with few anions or none in our tests, it missed measured formation enthalpies by 0.05 eV per atom and volumes by 1.5% on average. Its competing phases and elements may have used any of our builds. Put on one zero, their energies agreed within 0.13 meV per atom in nine of ten, but about one magnetic run in fifty ended in another state."}, "notes": ["A learned potential took the relaxation's first steps, and DFT finished it. No distortion of lower symmetry was looked for, except any that an order of spins or orbitals brings, so the crystal may be unstable against one.", "The hull is built from a list of measured and predicted phases of these elements, in the same method. Most of those were relaxed by a learned potential and then loosely by DFT, which in a few left the potential's cell as it was.", "In our tests the cohesive energies of 22 transition metals missed by 0.4 eV per atom on average, and a compound carries its elements' errors in proportion.", "The states at the Fermi level are averaged over about 0.1 eV.", "A label such as Sr1 counts that element's sites, in the structure's order.", "The formation energy is relative to fcc Sr (ferromagnetic in r²SCAN, unlike the real metal; the moments lower that metal by about 8 meV per Sr atom), fcc Pd (ferromagnetic in r²SCAN, unlike the real metal; the moments lower that metal by about 10 meV per Pd atom) and fcc Al.", "Our list of phases has no other structure of this formula, so none was compared."], "values": {"formation_energy_eV_per_atom": -0.464, "energy_above_hull_meV_per_atom": 62, "cohesive_energy_eV_per_atom": 3.37, "band_gap_eV": 0.0, "states_at_fermi_level_per_eV_per_atom": 0.55, "unenhanced_sommerfeld_coefficient_mJ_per_K2_per_mol_of_atoms": 1.29, "density_g_per_cm3": 4.18, "volume_Å3_per_atom": 28.43, "magnetic_order": "none", "dimensions_of_bonding": 3, "is_polar": false, "nearest_neighbours_Å": {"Pd–Al": 2.56, "Sr–Pd": 3.13}, "neighbours": {"Sr1": "3 Pd (2 at 3.32 and 1 at 3.63 Å), 4 Al (1 at 3.36, 2 at 3.53 and 1 at 3.73 Å) and 7 Sr at 3.76 to 4.14 Å", "Sr2": "2 Pd at 3.13 and 3.40 Å, 6 Al (2 at 3.48, 2 at 3.49 and 2 at 3.52 Å) and 4 Sr (1 at 3.61, 1 at 3.76 and 2 at 3.99 Å)", "Pd": "4 Al (2 at 2.56 and 2 at 2.61 Å), 5 Sr at 3.13 to 3.63 Å and 1 Pd at 3.19 Å", "Al1": "4 Pd at 2.61 Å, 2 Al at 2.79 Å and 6 Sr (4 at 3.52 and 2 at 3.73 Å)", "Al2": "2 Pd at 2.56 Å, 1 Al at 2.79 Å and 7 Sr at 3.36 to 3.53 Å"}, "lowest_mixture_of_other_formulas": [{"formula": "SrPdAl2", "space_group": "Cmcm", "share_of_atoms": 0.652, "formation_energy_eV_per_atom": -0.665, "structure_is_by_analogy": true}, {"formula": "Sr6Pd", "space_group": "Pnma", "share_of_atoms": 0.311, "formation_energy_eV_per_atom": -0.217, "structure_is_from": "Alexandria"}, {"formula": "Sr2Pd2Al", "space_group": "C2/c", "share_of_atoms": 0.037, "formation_energy_eV_per_atom": -0.692, "structure_is_by_analogy": true}], "energy_above_that_mixture_meV_per_atom": 62}, "structure": {"cell": {"a": 16.984, "b": 4.138, "c": 7.692, "beta": 108.78}, "sites": [["Sr", "4i", 0.2317, 0, 0.1907], ["Sr", "4i", 0.4214, 0, 0.612], ["Pd", "4i", 0.4159, 0, 0.0496], ["Al", "2a", 0, 0, 0], ["Al", "4i", 0.0946, 0, 0.7637]], "relaxed_in": "r²SCAN", "before_relaxation": {"source": "a calculated one from the Alexandria database", "space_group": "C2/m", "cell": {"a": 16.934, "b": 4.182, "c": 7.678, "beta": 108.52}, "sites": [["Sr", "4i", 0.2315, 0, 0.1894], ["Sr", "4i", 0.4211, 0, 0.6139], ["Pd", "4i", 0.416, 0, 0.052], ["Al", "2a", 0, 0, 0], ["Al", "4i", 0.0953, 0, 0.7597]]}}, "notes_on_the_results": {"notes": ["The Sr₂Pd₂Al in the mixture lies 5 meV per atom below a measured form, which is in space group Fdd2 (COD 1561386).", "No moments survive from a start with parallel spins. The first, coarse run had moments, which died in the relaxation."]}, "run_times": {"relaxation_and_ground_state": ["The learned potential PET-MAD, first guess at the structure, which DFT may not use (9 atoms): 13 s on 4 vCPUs (AMD EPYC).", "r²SCAN single point, 2 runs (9 atoms): 16 s (135 k-points, light settings) and 27 s (36 k-points, spin-polarised) on 4 vCPUs (Intel Xeon).", "r²SCAN single point, 2 runs (9 atoms): 8 s (135 k-points, spin-polarised, light settings) and 9 s (405 k-points) on 16 vCPUs (AMD EPYC).", "r²SCAN relaxation, 2 runs (9 atoms): 16 s (405 k-points, 6 steps) and 33 s (160 k-points, spin-polarised, 9 steps) on 16 vCPUs (AMD EPYC).", "r²SCAN single point with band energies (9 atoms, 200 k-points, bands at 282 k-points): 7 s on 16 vCPUs (AMD EPYC).", "Together these used 23 vCPU-minutes."]}}